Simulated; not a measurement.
{"formula": "Na3Dy3PaS8", "space_group": "R-3m", "property": "band gap", "method": {"name": "HSE06, without phonons or spin–orbit coupling", "program": "our DFT code", "known_error": "We have no test on such magnets, and in our tests on four magnetic dioxides of actinides HSE06 missed the measured gap by 0.3 eV on average."}, "notes": ["Real 4f levels can lie within the gap, and absorb light below it.", "Spin–orbit coupling, which is left out, splits a partly filled f shell, and may change this gap markedly.", "Coordinates of k are in the reciprocal axes of the conventional cell.", "The remaining notes are on the crystal's structure and ground state.", "Few compounds of Pa have been made, so a missing competing phase is likelier than usual.", "Dy is calculated as trivalent, with its 4f electrons held in the core, so their moment and levels are left out. Its PAW file is pslibrary's, regenerated with an added f projector that was set by agreement with VASP.", "A partly filled 5f shell has several states in r²SCAN, and a calculation can end in one that is up to 0.1 eV per atom above the lowest, with another gap and another ranking of the magnetic orders.", "r²SCAN puts the filled 5f levels of protactinium too high and the empty ones too low, so the real gap may be much wider than r²SCAN's.", "The ground state's values with spin–orbit coupling are our DFT code's without it, plus the changes that VASP finds in r²SCAN, since our DFT code can't add it with our PAW files that hold 4f electrons in the core.", "r²SCAN can choose the wrong magnetic order, or give one to a crystal that really has none."], "caution": "The crystal's structure or ground state is in some doubt; see the notes after the results.", "values": {"band_gap_eV": 1.72, "gap_type": "direct", "valence_top_at": "Γ", "conduction_bottom_at": "Γ", "least_direct_gap_eV": 1.72, "band_gap_with_spin_orbit_eV": null}, "structure": {"cell": {"a": 7.989, "c": 19.898}, "sites": [["Na", "9d", 0.5, 0, 0.5], ["Dy", "9e", 0.5, 0, 0], ["Pa", "3a", 0, 0, 0], ["S", "6c", 0, 0, 0.2577], ["S", "18h", 0.1659, 0.8341, 0.0746]], "relaxed_in": "r²SCAN", "starting_structure": "a calculated one from the Alexandria database"}, "ground_state": {"method": "r²SCAN", "program": "our DFT code", "energy_above_hull_meV_per_atom": 20, "band_gap_eV": 0.49, "band_gap_with_spin_orbit_eV": 0.41, "magnetic_order_without_4f_moments": "ferromagnetic", "kind_of_order_is_decided_in_this_method": false}, "notes_on_the_results": {"notes": ["Both edges belong to the majority spin.", "The valence bands are as high at the zone-boundary point k = (0, 0, 1.5), to within 0.01 eV.", "HSE06 with spin–orbit coupling isn't set up here for magnets. The change that the coupling makes in VASP's r²SCAN would leave a gap of 1.63 eV, but what it does to this partly filled shell there needn't hold in HSE06.", "The remaining notes are on the crystal's structure and ground state.", "The ground state's moments on protactinium are the spins alone, without the orbital moments that spin–orbit coupling brings. The real moments on protactinium, and their order, may be quite different, or they may vanish.", "The magnetic order is undecided, since the lowest states are too close to rank with confidence. The spins lie 8.0 Å or more apart and hardly couple, so they would be paramagnetic at all but the lowest temperatures.", "The gap depends on the order: in r²SCAN and on the same k-points, another state, with opposed spins and no net moment, has a gap that is 0.07 eV wider.", "The ground state's band edges weren't searched for again with spin–orbit coupling, so its gap with that may be too wide."]}, "run_times": {"this_property": ["Our DFT code, HSE06 single point with band energies, 2 runs (15 atoms, 3×3×3 k-mesh, bands at 4 k-points, spin-polarised): 4.1 to 9.6 min each on 16 vCPUs (Intel Xeon).", "Our DFT code, PBEsol+U single point, 6 runs (15 atoms, 2×2×2 k-mesh, spin-polarised): 5 to 76 s each on 4 vCPUs (AMD EPYC), summing to 4.4 min.", "Our DFT code, PBEsol+U search for the lowest filling of the orbitals (15 atoms, 2×2×2 k-mesh, spin-polarised, light settings): 11 s on 4 vCPUs (AMD EPYC).", "Together these used 3.9 vCPU-hours."]}}